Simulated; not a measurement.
{"formula": "NiPd2B", "space_group": "Pmma", "property": "plasma frequency and Fermi velocity", "method": {"name": "r²SCAN", "program": "The DFT code and BoltzTraP2 26.3.1", "known_error": "In our tests on 28 metals, its plasma frequencies missed the measured ones by 13% in the median and were mostly too high, most of all in the magnets Fe and FeSn, at 1.7 and 2.6 times the measured."}, "notes": ["BoltzTraP2 interpolated the bands from 924 irreducible k-points. The sums over the Fermi surface are at 300 K, without spin–orbit coupling. The plasma frequency is Drude's, unscreened. All electrons are taken to have one mean free path λ, which isn't calculated. Correlations that make electrons heavier are left out."], "structure": {"cell": {"a": 4.72, "b": 2.908, "c": 6.74}, "sites": [["Ni", "2a", 0, 0, 0], ["Pd", "2e", 0.25, 0, 0.3681], ["Pd", "2f", 0.25, 0.5, 0.7283], ["B", "2f", 0.25, 0.5, 0.1425]], "relaxed_in": "r²SCAN", "starting_structure": "a calculated one from the Alexandria database"}, "values": {"plasma_frequency_eV": 4.19, "rms_fermi_velocity_1e5_m_per_s": 4.24, "resistivity_times_mean_free_path_1e-16_ohm_m2": 12.7, "lowest_plasma_frequency_eV": 3.4, "highest_plasma_frequency_eV": 4.64, "resistivity_times_mean_free_path_along_best_axis_1e-16_ohm_m2": 10.3, "resistivity_times_mean_free_path_along_worst_axis_1e-16_ohm_m2": 19.5}, "ground_state": {"method": "r²SCAN", "program": "dft", "energy_above_hull_meV_per_atom": 98, "magnetic_order": "none"}, "notes_on_the_results": {"notes": ["The plasma frequency is 4.64 eV along a, 4.43 along b and 3.40 along c, with a root mean square of 4.19. On their own k-mesh, these sums have 0.43 states per eV and atom at the Fermi level.", "The resistivity times λ is 10.3 × 10⁻¹⁶ Ω m² along a, 11.3 along b and 19.5 along c, with a harmonic mean of 12.7."]}, "run_times": {"this_property": ["r²SCAN single point with band energies (8 atoms, 490 k-points, bands at 144 k-points): 34 s on 4 vCPUs (Intel Xeon).", "r²SCAN single point with band energies, 4 runs (8 atoms, 490 k-points): from 8 s to 16 s (both of those: bands at 320 k-points) on 16 vCPUs, summing to 44 s.", "BoltzTraP2, band interpolation and Boltzmann transport, 3 runs (8 atoms, 7 bands): from 6 s (144 irreducible k-points) to 8 s (924 irreducible k-points) on 4 vCPUs (Intel Xeon), summing to 20 s.", "Together these used 15 vCPU-minutes."]}}